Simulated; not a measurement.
{"formula": "CeUO5", "space_group": "C2/c", "property": "effective masses", "method": {"name": "r²SCAN without spin–orbit coupling or phonons, as the bare bands' conductivity masses, averaged over each edge's carriers at 300 K", "program": "The DFT code and BoltzTraP2 26.3.1"}, "notes": ["A carrier's mass is the harmonic mean over directions.", "The distance to the next band is the least at one k-point, among the states within 0.1 eV of the edge.", "Values are capped at 50 mₑ. A heavier mass is only rough, and the interpolation's noise can make it far too light.", "In reality an actinide's 5f bands are much changed by spin–orbit coupling and by correlation, which are left out, so the figures for any edge that is made of them are only a rough guide.", "Coordinates of k are in the reciprocal axes of the conventional cell.", "The remaining notes are on the crystal's structure and ground state.", "Where empty 5f levels set the gap, that in r²SCAN can be far narrower than a hybrid functional's, and we haven't tested it against measurement.", "With spin–orbit coupling a gap in r²SCAN is usually too narrow, so it needn't be nearer the real one than the gap without."], "caution": "Some of these results are doubtful; see the notes after them.", "structure": {"cell": {"a": 9.242, "b": 6.705, "c": 8.06, "beta": 115.82}, "sites": [["Ce", "4e", 0, 0.4642, 0.25], ["U", "4a", 0, 0, 0], ["O", "4e", 0, 0.1136, 0.25], ["O", "8f", 0.0091, 0.3015, 0.9612], ["O", "8f", 0.2402, 0.0187, 0.6249]], "relaxed_in": "r²SCAN", "starting_structure": "a calculated one, made by putting other elements into a structure from the Materials Project or the Crystallography Open Database and relaxing it with the learned potential PET-OMat"}, "values": {"electron_mass_mₑ": 42, "electron_masses_by_direction_mₑ": {"along c": 28, "along b": 29, "normal to the bc plane": "over 50"}, "electron_density_of_states_mass_mₑ": "over 50", "conduction_bottom_at": "zone-boundary point k = (0.5, 0.5, 0)", "distance_to_the_next_conduction_band_eV": 0.0, "hole_mass_mₑ": 1.1, "hole_masses_by_direction_mₑ": {"normal to the bc plane": 0.51, "along c": 2.2, "along b": 3.9}, "hole_density_of_states_mass_mₑ": 1.7, "effective_density_of_valence_states_at_300_K_per_cm3": 5.5e+19, "valence_top_at": "Γ", "distance_to_the_next_valence_band_eV": 0.18}, "ground_state": {"method": "r²SCAN", "program": "dft", "energy_above_hull_meV_per_atom": 47, "magnetic_order": "none"}, "notes_on_the_results": {"notes": ["The conduction band comes within 0.02 eV of its bottom at Γ too.", "Electrons, whose edge lies at the zone-boundary point k = (0.5, 0.5, 0): 27.9 mₑ along c, 29.2 along b and 810 normal to the bc plane, with a harmonic mean of 42.0. Their band comes within 0.02 eV of that edge at Γ, where the gap counts as direct. Their density-of-states mass, with all bands and valleys, is 50 mₑ. Two bands meet at the edge, to within 5 meV.", "HSE06 puts a band edge in another valley, so the masses may differ from these.", "The conduction band may be cerium's 4f, which r²SCAN misplaces."], "on_the_method": {"known_error": "We have no test on bands as narrow as its electrons', whose masses depend strongly on the functional, and whose real carriers often hop as small polarons."}}, "run_times": {"this_property": ["r²SCAN single point with band energies, 5 runs (14 atoms, 48 k-points): from 8 s (bands at 298 k-points) to 17 s (bands at 320 k-points) on 16 vCPUs, summing to 63 s.", "r²SCAN single point with band energies (14 atoms, 48 k-points, bands at 1 k-point): 8 s on 4 vCPUs (Intel Xeon).", "BoltzTraP2, band interpolation and Boltzmann transport (14 atoms, 19 bands, 588 irreducible k-points): 12 s on 4 vCPUs (AMD EPYC).", "Together these used 18 vCPU-minutes."]}}